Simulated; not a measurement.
{"formula": "Mg2RhIrO6", "space_group": "R3", "property": "relaxed structure and formation energy", "method": {"name": "r²SCAN", "program": "our DFT code", "known_error": "On oxides and halides in our tests, it missed measured formation enthalpies by 0.07 eV per atom and volumes by 1% on average. Its competing phases and elements may have used any of our builds. Put on one zero, their energies agreed within 0.13 meV per atom in nine of ten, but about one magnetic run in fifty ended in another state."}, "notes": ["A learned potential took the relaxation's first steps, and DFT finished it. No distortion of lower symmetry was looked for, except any that an order of spins or orbitals brings, so the crystal may be unstable against one.", "The values with spin–orbit coupling rest on a further run, with no atom moved and the spins started along c. All the others leave it out. In our tests on six compounds, our DFT code and VASP differed by 0.01 eV per atom on average in the coupling's effect on the formation energy.", "The hull is built from a list of measured and predicted phases of these elements, in the same method. Most of those were relaxed by a learned potential and then loosely by DFT, which in a few left the potential's cell as it was.", "In our tests the cohesive energies of 22 transition metals missed by 0.4 eV per atom on average, and a compound carries its elements' errors in proportion.", "The states at the Fermi level are averaged over about 0.1 eV.", "A label such as Mg1 counts that element's sites, in the structure's order.", "The formation energy is relative to hcp Mg, fcc Rh, fcc Ir and O₂ molecules.", "Our list of phases has no other structure of this formula, so none was compared.", "Without a U, r²SCAN can turn an insulating oxide or halide with moments into a metal.", "The magnetic orders were compared without spin–orbit coupling, which is strong on Ir, and can change which is lowest.", "r²SCAN can give a metal moments that are too large, or that the real one lacks, and can choose the wrong order."], "caution": "Some of these results are doubtful; see the notes after them.", "values": {"formation_energy_eV_per_atom": -1.687, "energy_above_hull_meV_per_atom": 90, "cohesive_energy_eV_per_atom": 4.99, "band_gap_eV": 0.0, "states_at_fermi_level_per_eV_per_atom": 0.29, "unenhanced_sommerfeld_coefficient_mJ_per_K2_per_mol_of_atoms": 0.67, "density_g_per_cm3": 7.06, "volume_Å3_per_atom": 10.34, "magnetic_order": "ferromagnetic", "kind_of_order_is_decided_in_this_method": true, "net_moment_μB_per_formula_unit": 2.0, "formation_energy_with_spin_orbit_eV_per_atom": -1.705, "band_gap_with_spin_orbit_eV": 0.0, "states_at_fermi_level_with_spin_orbit_per_eV_per_atom": 0.16, "dimensions_of_bonding": 3, "is_polar": true, "nearest_neighbours_Å": {"Ir–O": 1.98, "Mg–O": 1.99, "Rh–O": 2.02}, "neighbours": {"Mg1": "6 O (3 at 1.99 and 3 at 2.17 Å) [MgO₆ octahedron, angles 79 to 105°]", "Mg2": "6 O (3 at 1.99 and 3 at 2.17 Å) [MgO₆ octahedron, angles 76 to 105°]", "Rh": "6 O (3 at 2.02 and 3 at 2.04 Å) [RhO₆ octahedron, angles 85 to 96°]", "Ir": "6 O (3 at 1.98 and 3 at 1.99 Å) [IrO₆ octahedron, angles 85 to 96°]", "O1": "1 Ir at 1.98 Å, 2 Mg at 1.99 and 2.17 Å and 1 Rh at 2.04 Å", "O2": "2 Mg at 1.99 and 2.17 Å, 1 Ir at 1.99 Å and 1 Rh at 2.02 Å"}, "shortest_distances_of_other_pairs_Å": {"Mg–Rh": 2.76, "Mg–Ir": 2.77, "Mg–Mg": 3.72, "Rh–Ir": 3.73}, "lowest_mixture_of_other_formulas": [{"formula": "RhIrO4", "space_group": "Cmmm", "share_of_atoms": 0.6, "formation_energy_eV_per_atom": -0.981, "structure_is_from": "OQMD"}, {"formula": "MgO", "space_group": "Fm-3m", "share_of_atoms": 0.4, "formation_energy_eV_per_atom": -2.973, "structure_is_from": "the Materials Project"}], "energy_above_that_mixture_meV_per_atom": 90}, "structure": {"cell": {"a": 5.107, "c": 13.732}, "sites": [["Mg", "3a", 0, 0, 0], ["Mg", "3a", 0, 0, 0.4987], ["Rh", "3a", 0, 0, 0.2007], ["Ir", "3a", 0, 0, 0.7003], ["O", "9b", 0.0314, 0.3464, 0.7744], ["O", "9b", 0.0361, 0.679, 0.2759]], "relaxed_in": "r²SCAN", "before_relaxation": {"source": "a calculated one from the Alexandria database", "space_group": "R3", "cell": {"a": 5.174, "c": 13.896}, "sites": [["Mg", "3a", 0, 0, 0], ["Mg", "3a", 0, 0, 0.4986], ["Rh", "3a", 0, 0, 0.201], ["Ir", "3a", 0, 0, 0.7003], ["O", "9b", 0.0308, 0.3466, 0.774], ["O", "9b", 0.0355, 0.6778, 0.2757]]}}, "notes_on_the_results": {"notes": ["Through its 6 O, Mg1 shares a face with 1 Rh, edges with 3 Ir, and corners with 6 Mg (Mg–O–Mg 127 to 128°) and 3 Rh. Through its 6 O, Mg2 shares a face with 1 Ir, edges with 3 Rh, and corners with 6 Mg (Mg–O–Mg 127 to 128°) and 3 Ir. Through its 6 O, Rh shares a face with 1 Mg, edges with 3 Mg, and corners with 3 Mg and 6 Ir. Through its 6 O, Ir shares a face with 1 Mg, edges with 3 Mg, and corners with 3 Mg and 6 Rh.", "The Rh and Ir ions lie on a symmetry axis and, by a rough count from the net moment, may have their d level partly filled, and no run started from a Jahn–Teller distortion that alternates from ion to ion. So r²SCAN could have missed a gap that needs such a distortion, or an order of the orbitals or charges.", "It has no gap, as the valence and conduction bands overlap, by at least 0.42 eV.", "With spin–orbit coupling it has no gap, as the valence and conduction bands, of both spins together, overlap by at least 0.07 eV. Without it there is none, as they overlap by at least 0.42 eV. The two overlaps come from different k-points, so a change in them needn't all be the coupling's."]}, "run_times": {"relaxation_and_ground_state": ["The learned potential PET-MAD, first guess at the structure, which DFT may not use (10 atoms): 9 s on 4 vCPUs (Intel Xeon).", "Our DFT code, r²SCAN single point, 6 runs (10 atoms): from 16 s (98 k-points, spin-polarised) to 20 s (400 k-points, spin-polarised, light settings) on 4 vCPUs (AMD EPYC), summing to 1.8 min.", "Our DFT code, r²SCAN single point, 13 runs (spin-polarised): from 9 s (10 atoms, 8×8×8 k-mesh, light settings) to 3.0 min (40 atoms, 256 k-points) on 16 vCPUs (AMD EPYC), summing to 9.8 min.", "Our DFT code, r²SCAN relaxation, 4 runs (spin-polarised, 5 steps): from 17 s (10 atoms, 432 k-points) to 2.2 min (40 atoms, 100 k-points) on 16 vCPUs (AMD EPYC), summing to 4.3 min.", "Our DFT code, r²SCAN single point with band energies, 6 runs (10 atoms, 1,024 k-points, spin-polarised): from 15 s (bands at 15 k-points) to 36 s (bands at 672 k-points) on 16 vCPUs, summing to 2.8 min.", "Our DFT code, r²SCAN single point with density of states (10 atoms, 6×6×6 k-mesh, 12×12×12 k-mesh for the density of states, spin-polarised): 19 s on 16 vCPUs (AMD EPYC).", "Our DFT code, r²SCAN+SOC single point with density of states (10 atoms, 6×6×6 k-mesh, 12×12×12 k-mesh for the density of states): 1.9 min on 16 vCPUs (AMD EPYC).", "Our DFT code, r²SCAN+SOC single point with band energies (10 atoms, 6×6×6 k-mesh, bands at 16 k-points): 47 s on 16 vCPUs (AMD EPYC).", "Together these used 5.4 vCPU-hours."]}}